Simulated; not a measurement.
{"formula": "ScAuAl", "space_group": "P-62c", "property": "surface energy and work function", "of": {"face": "(1 0 -1 0)", "termination": "Sc, with Sc at 0.08 Å and 2 Au at 0.48 Å beneath it as cut"}, "method": {"name": "r²SCAN on a slab", "program": "dft", "known_error": "In our r²SCAN tests, work functions were 0.2 eV too low on average and up to 0.7 (37 faces of 16 crystals), and five elements' mean surface energies within 21% of measurement; compounds' are untested."}, "notes": ["The surface stress is rough: in our test on one face of a metal, it went from 0.8 to 1.9 N/m with the mesh and the thickness.", "The slab is bare and stoichiometric. A learned potential (PET-OMat) chose its cut and starting positions, from which r²SCAN relaxed it. A reconstruction may have been missed, and no other thickness was tried.", "The values leave out spin–orbit coupling."], "structure": {"cell": {"a": 7.204, "c": 7.366}, "sites": [["Sc", "6h", 0.0132, 0.4111, 0.25], ["Au", "2b", 0, 0, 0.25], ["Au", "4f", "1/3", "2/3", 0.5185], ["Al", "6g", 0.7408, 0, 0]], "relaxed_in": "r²SCAN", "starting_structure": "a calculated one from the Materials Project", "slab": {"atoms": 36, "thickness_A": 12.5, "surface_cell": {"a": 7.2, "b": 7.37, "gamma": 90.0}}}, "values": {"surface_energy_J_per_m2": 1.72, "work_function_eV": 3.72, "tensile_surface_stress_averaged_over_directions_N_per_m": 1.7, "outer_atoms_move_out_from_slab_middle_A": {"Sc": -0.16}}, "ground_state": {"method": "r²SCAN", "program": "dft", "energy_above_hull_meV_per_atom": 0, "magnetic_order": "none"}, "notes_on_the_results": {"notes": ["The cut breaks 15.1 Sc–Al (3.04 Å), 15.1 Sc–Au (2.84 to 2.89 Å), 7.5 Au–Al (2.71 Å) and 7.5 Sc–Sc (3.66 Å) bonds per nm², for the two new faces together."]}, "run_times": {"this_property": ["The learned potential PET-OMat, first guess at the structure, which DFT may not use (18 atoms): 11 s on 4 vCPUs (AMD EPYC).", "The learned potential PET-OMat, screening and relaxations of candidate slabs, 4 runs: from 48 s (at most 112 atoms, 1 face) to 3.8 min (at most 112 atoms, 12 faces) on 16 vCPUs, summing to 7.6 min.", "r²SCAN relaxation in a fixed cell, 4 runs (cell with vacuum): from 33 s (36 atoms, 25 k-points, 6 steps) to 2.9 min (72 atoms, 12 k-points, 5 steps) on 16 vCPUs (AMD EPYC), summing to 6.6 min.", "r²SCAN single point, 7 runs: from 18 s (18 atoms, 576 k-points) to 3.2 min (72 atoms, 30 k-points, cell with vacuum) on 16 vCPUs (AMD EPYC), summing to 9.9 min.", "Together these used 6.4 vCPU-hours.", "These runs were for 4 cuts of its faces together."]}}